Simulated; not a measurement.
{"formula": "Ni2IrGe", "space_group": "P4/mmm", "property": "magnetic ground state among collinear orders", "method": {"name": "r²SCAN", "program": "dft", "known_error": "On metals of V to Ni other than oxides and halides in our tests, it told rightly whether a magnet has a net moment or is an antiferromagnet in 82 of 96, made strong magnets' net moments 14% too large on average, and gave moments to 13 of 22 that have no magnetic order. Its competing phases and elements may have used any of our builds. Put on one zero, their energies agreed within 0.13 meV per atom in nine of ten, but about one magnetic run in fifty ended in another state."}, "notes": ["The moments are spins alone, and a site's is that within a sphere whose radius is about 0.4 of its atom's shortest bond.", "The values with spin–orbit coupling rest on a further run, with no atom moved and the spins started along c. All the others leave it out.", "Moments that are too large can reverse the polarisation's sign, as they do in iron.", "In our tests r²SCAN made most magnetic metals' net moments too large, a few by over half. A weak moment can be several times too large, and even a large one may not be real."], "caution": "Some of these results are doubtful; see the notes after them.", "structure": {"cell": {"a": 3.624, "c": 3.74}, "sites": [["Ni", "2e", 0, 0.5, 0.5], ["Ir", "1a", 0, 0, 0], ["Ge", "1c", 0.5, 0.5, 0]], "relaxed_in": "r²SCAN", "starting_structure": "a calculated one from the Alexandria database"}, "values": {"magnetic_order": "ferromagnetic", "kind_of_order_is_decided_in_this_method": true, "net_moment_μB_per_formula_unit": 0.87, "magnetisation_T": 0.21, "site_moments_μB": {"Ni": 0.45, "Ir": 0.1}, "spin_polarisation_at_fermi_level_percent": -9, "with_spin_orbit": {"sizes_of_spin_moments_μB": {"Ni": 0.44}, "net_spin_moment_μB_per_formula_unit": 0.87}, "without_it_on_the_same_k_points": {"sizes_of_spin_moments_μB": {"Ni": 0.45}, "net_spin_moment_μB_per_formula_unit": 0.87}, "list_of_orders": [{"order": "parallel spins", "energy_meV_per_magnetic_atom": 0}, {"order": "spins opposed in none of the Ni–Ni pairs at 2.56 Å and half at 3.74 Å", "energy_meV_per_magnetic_atom": 8.4}, {"order": "spins opposed in none of the Ni–Ni pairs at 2.56 Å and all at 3.74 Å (0.3 μB on Ni)", "energy_meV_per_magnetic_atom": 18.0}, {"order": "spins opposed in half of the Ni–Ni pairs at 2.56 Å and none at 3.74 Å (0.2 μB on Ni)", "energy_meV_per_magnetic_atom": 22}]}, "ground_state": {"method": "r²SCAN", "program": "dft", "energy_above_hull_meV_per_atom": 42}, "notes_on_the_results": {"notes": ["By their coarse meshes of k-points, the list's energies can be several meV off.", "The polarisation is averaged over about 0.1 eV, and is negative since it favours the minority spin.", "DFT often gives a metal weak moments that the real one lacks, so this one's may not be real.", "This is the lowest state found from 11 collinear starts. The list's distances and energies, per Ni, are from rougher runs with fewer k-points, on the structure relaxed from parallel spins. With the two compared states relaxed and with the full k-points, the best other state of short period (spins opposed in none of the pairs at 2.56 Å and all at 3.74 Å) lies 18.5 meV per Ni higher. An order that turns over less often, as with two layers up and two down, or unevenly, as with one spin in four, lies closer to parallel spins, at +8.4 meV per Ni with the full k-points, but isn't counted as the best other state. The list leaves out further states, from +22 up."]}}